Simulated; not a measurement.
{"formula": "Pt2SeS3", "space_group": "C2/m", "property": "effective masses", "method": {"name": "r²SCAN+rVV10 without spin–orbit coupling or phonons, as the bare bands' conductivity masses, averaged over each edge's carriers at 300 K", "program": "The DFT code and BoltzTraP2 26.3.1", "known_error": "In our tests against HSE06 with spin–orbit coupling, r²SCAN's mean masses were 8% off for the electrons of 12 semiconductors and 13% off for the holes of nine, which were mostly too light."}, "notes": ["The layers lie in the bc plane.", "A carrier's mass is the harmonic mean over directions.", "The distance to the next band is the least at one k-point, among the states within 0.1 eV of the edge.", "Spin–orbit coupling on its heavy atoms can change the masses markedly.", "Coordinates of k are in the reciprocal axes of the conventional cell."], "caution": "Some of these results are doubtful; see the notes after them.", "structure": {"cell": {"a": 15.162, "b": 3.567, "c": 12.349, "beta": 131.97}, "sites": [["Pt", "4i", 0.2466, 0, 0.121], ["Pt", "4i", 0.2524, 0, 0.625], ["Se", "4i", 0.1252, 0, 0.1906], ["S", "4i", 0.1465, 0, 0.7059], ["S", "4i", 0.3602, 0, 0.5471], ["S", "4i", 0.3606, 0, 0.0514]], "relaxed_in": "r²SCAN+rVV10", "starting_structure": "a calculated one from the Alexandria database"}, "values": {"electron_mass_mₑ": 0.62, "electron_masses_by_direction_mₑ": {"along b": 0.4, "at 5° from c": 0.6, "at 5° from the normal to the bc plane": 1.4}, "electron_mass_within_layers_mₑ": 0.48, "electron_density_of_states_mass_mₑ": 1.8, "effective_density_of_conduction_states_at_300_K_per_cm3": 6.1e+19, "conduction_bottom_at": "near k = (0.89, 0.27, −0.49)", "distance_to_the_next_conduction_band_eV": 0.27, "hole_mass_mₑ": 1.4, "hole_masses_by_direction_mₑ": {"at 17° from c": 0.93, "along b": 1.5, "at 17° from the normal to the bc plane": 3.1}, "hole_mass_within_layers_mₑ": 1.2, "hole_density_of_states_mass_mₑ": 3.5, "effective_density_of_valence_states_at_300_K_per_cm3": 1.6e+20, "valence_top_at": "near k = (0.04, 0.12, 0.44)", "distance_to_the_next_valence_band_eV": 0.09}, "ground_state": {"method": "r²SCAN+rVV10", "program": "dft", "energy_above_hull_meV_per_atom": 17, "magnetic_order": "none"}, "notes_on_the_results": {"notes": ["HSE06 puts the valence top near k = (0.28, 0.1, −0.35), so the holes' masses may differ from these.", "The remaining notes are on the crystal's structure and ground state.", "At its size, the gap in r²SCAN+rVV10 is typically 20 to 40% too narrow, by our tests, and can be under half the real one."]}, "run_times": {"this_property": ["r²SCAN+rVV10 single point with band energies, 5 runs (12 atoms, 96 k-points): from 10 s (bands at 69 k-points) to 17 s (bands at 320 k-points) on 16 vCPUs (AMD EPYC), summing to 72 s.", "r²SCAN+rVV10 single point with band energies (12 atoms, 96 k-points, bands at 2 k-points): 14 s on 4 vCPUs (AMD EPYC).", "BoltzTraP2, band interpolation and Boltzmann transport (12 atoms, 5 bands, 568 irreducible k-points): 8 s on 4 vCPUs (AMD EPYC).", "Together these used 21 vCPU-minutes."]}}